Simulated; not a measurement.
{"formula": "Cd3ZnTe4", "space_group": "I-42m", "property": "Seebeck coefficient against doping and temperature", "of": {"carriers": "holes"}, "method": {"name": "Boltzmann equation at a constant relaxation time, on r²SCAN's bands with spin–orbit coupling and without rVV10", "program": "The DFT code and BoltzTraP2 26.3.1"}, "notes": ["BoltzTraP2 interpolated the bands from 126 k-points that symmetry leaves distinct, and misses further points near the edges by about 1 meV.", "Each mass is that of one parabolic band with as many holes and the same conductivity or Seebeck coefficient.", "The values without an axis are for grains of all orientations side by side.", "While one sign of carrier conducts, the coefficient depends on how the relaxation time changes with energy, and not on its length. The second set of values has scattering in proportion to the density of states, which in doped crystals missed measurements by more, nearly always falling short, and sometimes had the wrong sign.", "The highest power factor is sought among the dopings of 10¹⁷ to 10²¹ per cm³ that give the coefficient the carriers' own sign, and leave the Fermi level within 0.5 eV of the gap.", "Doping only moves the Fermi level in the static crystal's bands, which is crude at 10²¹ per cm³. Phonon drag and polarons are left out, and whether the crystal can be so doped or so heated isn't calculated.", "The remaining notes are on the crystal's structure and ground state.", "The gap in r²SCAN+rVV10 is typically 20 to 30% too narrow, by our tests.", "With spin–orbit coupling a gap in r²SCAN+rVV10 is usually too narrow, so it needn't be nearer the real one than the gap without."], "caution": "Some of these results are doubtful; see the notes after them.", "values": {"net_doping_per_cm3": [1e+18, 1e+19, 1e+20, 1e+21], "seebeck_coefficient_microvolt_per_K": {"300 K": [467, 273, 108, 31], "600 K": [563, 366, 181, 63], "900 K": [618, 424, 234, 92]}, "seebeck_coefficient_with_scattering_by_density_of_states_microvolt_per_K": {"300 K": [398, 214, 69, 8], "600 K": [500, 305, 128, 22], "900 K": [479, 358, 172, 38]}, "seebeck_coefficient_by_axis_microvolt_per_K": {"a": {"300 K": [467, 274, 108, 31], "600 K": [563, 366, 182, 63], "900 K": [618, 425, 234, 91]}, "c": {"300 K": [467, 273, 107, 30], "600 K": [562, 365, 181, 64], "900 K": [618, 424, 234, 94]}}, "conductivity_over_relaxation_time_1e18_per_ohm_m_s": {"300 K": [0.051, 0.51, 4.9, 38], "600 K": [0.048, 0.48, 4.6, 37], "900 K": [0.045, 0.45, 4.4, 37]}, "conductivity_over_relaxation_time_by_axis_1e18_per_ohm_m_s": {"a": {"300 K": [0.051, 0.51, 4.8, 38], "600 K": [0.048, 0.48, 4.6, 37], "900 K": [0.045, 0.45, 4.3, 36]}, "c": {"300 K": [0.052, 0.52, 5.0, 38], "600 K": [0.049, 0.49, 4.7, 37], "900 K": [0.046, 0.45, 4.4, 37]}}, "undoped_seebeck_coefficient_microvolt_per_K": {"600 K": -614, "900 K": -399}, "undoped_seebeck_coefficient_with_scattering_by_density_of_states_microvolt_per_K": {"600 K": -896, "900 K": -596}, "undoped_seebeck_coefficient_by_axis_microvolt_per_K": {"a": {"600 K": -618, "900 K": -403}, "c": {"600 K": -604, "900 K": -393}}, "undoped_conductivity_over_relaxation_time_1e18_per_ohm_m_s": {"600 K": 9.8e-05, "900 K": 0.0057}, "undoped_conductivity_over_relaxation_time_by_axis_1e18_per_ohm_m_s": {"a": {"600 K": 9.8e-05, "900 K": 0.0058}, "c": {"600 K": 9.7e-05, "900 K": 0.0057}}, "undoped_carriers_of_each_sign_per_cm3": {"600 K": 330000000000000.0, "900 K": 2.2e+16}, "fermi_level_below_the_valence_band_top_eV": {"300 K": [-0.07, 0.0, 0.09, 0.37], "600 K": [-0.2, -0.08, 0.07, 0.36], "900 K": [-0.36, -0.18, 0.02, 0.34]}, "conductivity_mass_in_electron_masses": {"300 K": [0.55, 0.55, 0.58, 0.74], "600 K": [0.59, 0.59, 0.61, 0.75], "900 K": [0.63, 0.63, 0.64, 0.77]}, "seebeck_mass_in_electron_masses": {"300 K": [0.81, 0.82, 0.85, 1.0], "600 K": [0.86, 0.86, 0.88, 1.1], "900 K": [0.9, 0.9, 0.92, 1.1]}, "highest_power_factor_over_relaxation_time_1e10_W_per_m_K2_s": {"300 K": 5.7, "600 K": 16, "900 K": 31}, "doping_at_that_power_factor_per_cm3": {"300 K": 7e+19, "600 K": 2e+20, "900 K": 6e+20}, "seebeck_coefficient_at_that_power_factor_microvolt_per_K": {"300 K": 133, "600 K": 128, "900 K": 113}, "gap_of_these_bands_eV": 1.07}, "structure": {"cell": {"a": 6.409, "c": 12.79}, "sites": [["Cd", "2a", 0, 0, 0], ["Cd", "4d", 0, 0.5, 0.25], ["Zn", "2b", 0, 0, 0.5], ["Te", "8i", 0.2377, 0.2377, 0.3803]], "relaxed_in": "r²SCAN+rVV10", "starting_structure": "a calculated one from the Alexandria database"}, "ground_state": {"method": "r²SCAN+rVV10", "program": "dft", "energy_above_hull_meV_per_atom": 4, "magnetic_order": "none"}, "notes_on_the_results": {"notes": ["The bands have a gap of 1.07 eV, against a gap of 1.34 eV without spin–orbit coupling.", "Within 0.3 eV of their top, the valence bands have maxima at Γ (one valley, shared by 2 bands).", "The undoped values hang on the gap, and the coefficient above all on the assumption that electrons and holes have the same relaxation time. At 600 and 900 K they hold only for a perfect crystal, since a real one's defects can outnumber so few carriers. At 600 K the coefficient can be tens of μV/K off, since the sums count no state over 18 kT from the Fermi level. At 300 K the gap is too wide for the sums to give them."], "on_the_method": {"known_error": "In our only tests with gaps over 1 eV in r²SCAN, on three oxides and TiCoSb, whose gaps reach 2.2 eV, it fell short of all 14 measured coefficients, typically by a third."}}, "run_times": {"this_property": ["r²SCAN single point, 2 runs (8 atoms): 5 s (32 k-points) and 12 s (147 k-points) on 4 vCPUs (Intel Xeon).", "r²SCAN single point with band energies, 2 runs (8 atoms, 32 k-points): 6 s (bands at 3 k-points) and 19 s (bands at 39 k-points) on 4 vCPUs.", "r²SCAN+SOC single point with band energies (8 atoms, 32 k-points, bands at 20 k-points): 12 s on 16 vCPUs (AMD EPYC).", "r²SCAN+SOC single point with band energies, 3 runs (8 atoms, 32 k-points): from 27 s (bands at 17 k-points) to 3.0 min (bands at 47 k-points) on 4 vCPUs, summing to 5.2 min.", "BoltzTraP2, band interpolation and Boltzmann transport (8 atoms, 10 bands, 126 irreducible k-points): 7 s on 4 vCPUs (AMD EPYC).", "BoltzTraP2, band interpolation and search for valleys (8 atoms, 10 bands, 126 irreducible k-points): 9 s on 4 vCPUs (Intel Xeon).", "Together these used 28 vCPU-minutes."]}}